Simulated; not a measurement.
{"formula": "Cs7O2Br3", "space_group": "I4/mmm", "property": "electric field gradients and quadrupole couplings", "method": {"name": "r²SCAN+rVV10", "program": "dft", "known_error": "In our tests on 74 crystals, 83 quadrupole couplings of various elements lay typically 10% from the measured ones, and within 25% four times in five, though small ones can be far off."}, "notes": ["The gradients are for atoms at rest. Vzz is the tensor's principal value of largest size. A coupling is the size of eQVzz/h, for the isotope's tabulated quadrupole moment Q (Stone, IAEA, INDC(NDS)-0833, 2021). A site's number counts its element's sites in the structure's order."], "caution": "The crystal's structure or ground state is in some doubt; see the notes after the results.", "values": {"sites": {"Cs1": {"Vzz_1e21_V_per_m2": -29.7, "asymmetry": 0.0, "isotope": "133Cs", "quadrupole_coupling_size_MHz": 2.47, "highest_NQR_line_MHz": 0.528}, "Cs2": {"Vzz_1e21_V_per_m2": -18.2, "asymmetry": 0.0, "isotope": "133Cs", "quadrupole_coupling_size_MHz": 1.51, "highest_NQR_line_MHz": 0.323}, "Cs3": {"Vzz_1e21_V_per_m2": -30.2, "asymmetry": 0.14, "isotope": "133Cs", "quadrupole_coupling_size_MHz": 2.5, "highest_NQR_line_MHz": 0.535}, "O": {"Vzz_1e21_V_per_m2": 0.53, "asymmetry": 0.0, "isotope": "17O", "quadrupole_coupling_size_MHz": 0.329, "highest_NQR_line_MHz": 0.099}, "Br1": {"Vzz_1e21_V_per_m2": -2.58, "asymmetry": 0.0, "Vzz_axis": "along c", "isotope": "79Br", "quadrupole_coupling_size_MHz": 19.2, "highest_NQR_line_MHz": 9.62}, "Br2": {"Vzz_1e21_V_per_m2": -1.86, "asymmetry": 0.0, "Vzz_axis": "along c (towards a neighbouring Cs)", "isotope": "79Br", "quadrupole_coupling_size_MHz": 13.9, "highest_NQR_line_MHz": 6.95}}}, "structure": {"cell": {"a": 5.691, "c": 29.108}, "sites": [["Cs", "2a", 0, 0, 0], ["Cs", "4e", 0, 0, 0.1938], ["Cs", "8g", 0, 0.5, 0.0935], ["O", "4e", 0, 0, 0.1013], ["Br", "2b", 0, 0, 0.5], ["Br", "4e", 0, 0, 0.3228]], "relaxed_in": "r²SCAN+rVV10", "starting_structure": "a calculated one from the Alexandria database"}, "ground_state": {"method": "r²SCAN+rVV10", "program": "dft", "energy_above_hull_meV_per_atom": 57, "magnetic_order": "none"}, "notes_on_the_results": {"notes": ["By Löwdin's projections, Br1's p orbital along the axis of Vzz holds 1.81 electrons, and the two across it 1.80 each on average; Br2's p orbital along the axis of Vzz holds 1.82 electrons, and the two across it 1.82 each on average. These counts move charge from anions to cations, so they compare only between sites with like neighbours, and to about 0.03 electron. In our tests an imbalance of under 0.2 electron followed the gradient poorly.", "The remaining notes are on the crystal's structure and ground state.", "At its size, the gap in r²SCAN+rVV10 is typically 20 to 40% too narrow, by our tests, and can be under half the real one."]}, "run_times": {"this_property": ["r²SCAN+rVV10 single point with electric field gradients (12 atoms, 100 k-points): 21 s on 4 vCPUs (Intel Xeon).", "r²SCAN+rVV10 single point (12 atoms, 100 k-points): 24 s on 4 vCPUs (Intel Xeon).", "Together these used 3.0 vCPU-minutes."]}}